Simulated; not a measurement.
{"formula": "TlMnSbSe3", "space_group": "P2_1/m", "property": "Bader charges", "method": {"name": "r²SCAN+rVV10, with Bader's analysis of the density", "program": "our DFT code", "known_error": "In our tests on over 100 crystals, our DFT code's and VASP's mean charges of an element differed by 0.01 e in the median, and by about 0.3 e at most, in perchlorates, where our DFT code's match a calculation with all the electrons."}, "notes": ["Sites are numbered by element in the order of the structure's list, and are given only where an element's atoms differ by 0.05 e or more.", "A Bader charge is not an oxidation state: in a salt it's usually smaller, and in an alloy it also counts how the atoms share the space.", "Our own script averages the atoms' charges, and gives any maximum of the density on a bond between two like atoms of a non-metal or metalloid to those atoms.", "The values leave out spin–orbit coupling.", "The remaining notes are on the crystal's structure and ground state.", "Without a U, the gap in r²SCAN+rVV10 of a compound with moments on an open d shell can be several times too narrow.", "With spin–orbit coupling a gap in r²SCAN+rVV10 is usually too narrow, so it needn't be nearer the real one than the gap without.", "r²SCAN+rVV10 can choose the wrong magnetic order, or give one to a crystal that really has none."], "structure": {"cell": {"a": 8.874, "b": 4.157, "c": 9.541, "beta": 102.64}, "sites": [["Tl", "2e", 0.1838, 0.25, 0.2251], ["Mn", "2e", 0.08, 0.25, 0.5997], ["Sb", "2e", 0.6639, 0.25, 0.1293], ["Se", "2e", 0.1181, 0.25, 0.8718], ["Se", "2e", 0.5665, 0.25, 0.8473], ["Se", "2e", 0.7982, 0.25, 0.4806]], "relaxed_in": "r²SCAN+rVV10", "starting_structure": "a calculated one from the Alexandria database"}, "values": {"mean_charges_e": {"Tl": 0.58, "Mn": 1.03, "Sb": 1.03, "Se": -0.88}, "charges_of_unlike_sites_e": {"Se1": -0.86, "Se2": -0.74, "Se3": -1.03}, "mean_basin_volumes_Å3": {"Tl": 30.1, "Mn": 13.9, "Sb": 23.0, "Se": 33.0}}, "ground_state": {"method": "r²SCAN+rVV10", "program": "our DFT code", "energy_above_hull_meV_per_atom": 31, "magnetic_order": "antiferromagnetic"}, "notes_on_the_results": {"notes": ["The basins leave out 3% of the cell, where the density is under 0.001 electrons per bohr³."]}, "run_times": {"this_property": ["Our DFT code, r²SCAN+rVV10 single point with Bader charges (12 atoms, 120 k-points, spin-polarised): 89 s on 16 vCPUs (Intel Xeon)."]}}